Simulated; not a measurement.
{"material": "bilayer TiTe₅", "family": "van der Waals bilayers", "design": {"layer": "TiTe5"}, "joint": "bilayer TiTe₅", "method": "Two layers in vacuum, at 0 K, with their atoms and lattice relaxed in r²SCAN+rVV10 (PAW, 500 eV, and 700 eV for the lattice). They are also pressed up to 1.2 Å closer and relaxed again, and the lower minimum is kept. Stiffnesses are those between the layers' centres of mass, with each plane of atoms free to move as a whole, and that for shear is the mean of two directions. The parted layers keep the joint's lattice. Where a crystal has two unlike gaps that alternate, only one is calculated. Band gaps are found on a k-mesh, where any spin–orbit shift is r²SCAN's, and any shift to HSE06 is interpolated from a mesh that may be coarser. Energies and forces have no spin–orbit coupling or dipole correction. No other stacking, magnetic order or charge-density wave is sought.", "check_against_measurements": {"summary": "Against the shear modes of few-layer graphene, hBN and 18 stacks of chalcogenides, measured by Raman scattering or pump and probe, the mean shear stiffness was 38% off in a change between two of them, and it met the check's bar only without Bi₂Te₃ (Zhao et al., 2014), which had been set aside beforehand. It was too low in every case, and by 26 to 62% in the tellurides, among them MnBi₂Te₄ (Bartram et al., 2022), the only magnet or ternary, and one crystal's softer direction was threefold off (Froehlicher et al., 2017). Against breathing modes the normal stiffness was too low in 17 of 20 crystals, and most of its error is from Bi₂Te₃ and MnBi₂Te₄, whose measurements others contradict. The gap was 0.15 Å wider on average than 26 bulk crystals' (Crystallography Open Database), or 0.08 Å without the four whose outermost atoms are pnictogens. The work of separation missed its bar, and at 0.19 J/m² off in a change did no better than predicting none.", "properties": {"shear stiffness": {"bar": "met", "least_change_taken_as_resolved": "40%"}, "normal stiffness": {"bar": "missed, with an error in a change of 76% on all 20 crystals, against a bar of 28%, and 104% for predicting no change", "least_change_taken_as_resolved": "80%"}, "gap between the layers": {"bar": "missed, with an error in a change of 0.33 Å, against a bar of 0.15, and 0.64 for predicting no change", "least_change_taken_as_resolved": "0.35 Å"}}, "failed": {"work of separation": "an error in a change of 0.19 J/m², against a bar of 0.10 and 0.19 for predicting no change"}}, "start": "The layers began as they lie in a library's structure of the crystal, which a learned potential had relaxed. The library doesn't list that structure as measured. Their gap began at 2.51 Å. Once relaxed, they were pressed 1.2 Å closer and relaxed again, which led to the same energy, within 0.002 J/m².", "spins": "The calculation has no spin polarisation.", "k_mesh": [14, 4], "values": {"normal_stiffness_GPa_per_nm": 44.3, "breathing_mode_per_cm": 24.1, "breathing_mode_share_of_rigid_motion": 0.99, "shear_stiffness_GPa_per_nm": 5.1, "shear_modes_per_cm": [4.6, 10.7], "gap_between_outermost_nuclei_angstrom": 2.189, "nearest_atoms": "Te–Te", "nearest_distance_angstrom": 4.23, "work_of_separation_J_per_m2": 0.269, "rigid_pull_angstrom_and_J_per_m2": [[-0.3605, 0.0435], [-0.1805, 0.0092], [-0.0005, 0.0], [0.1795, 0.0065], [0.3595, 0.0219], [0.5395, 0.0419], [0.7195, 0.0636], [0.8995, 0.0851], [1.0795, 0.1054]], "one_layer_as_it_lies_in_the_joint": {"method": "HSE06 plus r²SCAN's spin–orbit shift", "band_gap_eV": 0}, "bilayer": {"method": "HSE06 plus r²SCAN's spin–orbit shift", "band_gap_eV": 0}}, "structure_before_relaxing": {"lattice_angstrom": [[3.9463, 0.0, 0.0], [0.0, 13.5324, 0.0], [0.0, 0.0, 27.0]], "symbols": ["Ti", "Te", "Te", "Te", "Te", "Te", "Te", "Te", "Te", "Te", "Te", "Ti", "Ti", "Te", "Te", "Te", "Te", "Te", "Te", "Te", "Te", "Te", "Te", "Ti"], "positions_angstrom": [[1.973, 3.383, 8.742], [0.0, 3.383, 10.896], [0.0, 2.019, 7.13], [0.0, 4.747, 7.13], [1.973, 5.836, 10.28], [1.973, 0.93, 10.28], [0.0, 12.603, 9.097], [0.0, 7.696, 9.097], [1.973, 8.786, 12.246], [1.973, 11.513, 12.246], [1.973, 10.149, 8.48], [0.0, 10.149, 10.635], [0.0, 3.383, 16.365], [1.973, 3.383, 18.52], [1.973, 2.019, 14.754], [1.973, 4.747, 14.754], [0.0, 5.836, 17.903], [0.0, 0.93, 17.903], [1.973, 12.603, 16.72], [1.973, 7.696, 16.72], [0.0, 8.786, 19.87], [0.0, 11.513, 19.87], [0.0, 10.149, 16.104], [1.973, 10.149, 18.258]], "layer": [0, 0, 0, 0, 0, 0, 0, 0, 0, 0, 0, 0, 1, 1, 1, 1, 1, 1, 1, 1, 1, 1, 1, 1]}, "structure": {"lattice_angstrom": [[3.9048, 0.0, 0.0], [0.0, 13.6468, 0.0], [0.0, 0.0, 27.0]], "symbols": ["Ti", "Te", "Te", "Te", "Te", "Te", "Te", "Te", "Te", "Te", "Te", "Ti", "Ti", "Te", "Te", "Te", "Te", "Te", "Te", "Te", "Te", "Te", "Te", "Ti"], "positions_angstrom": [[1.952, 3.412, 8.972], [0.0, 3.412, 11.097], [0.0, 2.058, 7.369], [0.0, 4.765, 7.369], [1.952, 5.896, 10.463], [1.952, 0.927, 10.463], [0.0, 12.712, 9.312], [0.0, 7.758, 9.312], [1.952, 8.879, 12.406], [1.952, 11.591, 12.406], [1.952, 10.235, 8.674], [0.0, 10.235, 10.804], [0.0, 3.412, 16.197], [1.952, 3.412, 18.326], [1.952, 2.055, 14.595], [1.952, 4.768, 14.595], [0.0, 5.889, 17.689], [0.0, 0.935, 17.689], [1.952, 12.72, 16.538], [1.952, 7.75, 16.538], [0.0, 8.882, 19.632], [0.0, 11.589, 19.632], [0.0, 10.235, 15.903], [1.952, 10.235, 18.028]], "layer": [0, 0, 0, 0, 0, 0, 0, 0, 0, 0, 0, 0, 1, 1, 1, 1, 1, 1, 1, 1, 1, 1, 1, 1]}, "run_times": ["r²SCAN+rVV10 relaxation of the lattice in the DFT code, 2 runs (24 atoms): 414 to 546 s each on 16 vCPUs (AMD EPYC).", "r²SCAN+rVV10 relaxation, 3 runs (12 to 24 atoms): 31 to 114 s each on 16 vCPUs (AMD EPYC, Intel Xeon).", "r²SCAN+rVV10 single points, 15 runs (24 atoms): 221 to 1,403 s each on 16 vCPUs (AMD EPYC, Intel Xeon).", "r²SCAN+rVV10 band edges, 4 runs (12 to 24 atoms): 15 to 100 s each on 16 vCPUs (AMD EPYC, Intel Xeon).", "r²SCAN spin–orbit band edges (12 atoms): 711 s on 16 vCPUs (Intel Xeon).", "HSE06 band edges, 2 runs (12 to 24 atoms): 279 to 5,491 s each on 16 vCPUs (AMD EPYC, Intel Xeon).", "r²SCAN spin–orbit band edges (24 atoms): 272 s on 60 vCPUs (AMD EPYC)."]}